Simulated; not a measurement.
{"formula": "CePtIn4", "space_group": "Cmcm", "property": "relaxed structure and formation energy", "method": {"name": "r²SCAN", "program": "dft", "known_error": "On alloys and other crystals with few anions or none in our tests, it missed measured formation enthalpies by 0.05 eV per atom and volumes by 1.5% on average."}, "notes": ["A learned potential took the relaxation's first steps, and DFT finished it. No distortion of lower symmetry was looked for, except any that an order of spins or orbitals brings, so the crystal may be unstable against one.", "The values with spin–orbit coupling rest on a further run, with no atom moved and the spins started along c. All the others leave it out.", "The hull is built from a list of measured and predicted phases of these elements, in the same method. Most of those were relaxed by a learned potential and then loosely by DFT, which in a few left the potential's cell as it was.", "In our tests the cohesive energies of 22 transition metals missed by 0.4 eV per atom on average, and a compound carries its elements' errors in proportion.", "The states at the Fermi level are averaged over about 0.1 eV.", "A label such as In1 counts that element's sites, in the structure's order.", "The formation energy is relative to fcc Ce, fcc Pt and tetragonal In.", "Our list of phases has no other structure of this formula, so none was compared.", "r²SCAN leaves the 4f electron of trivalent Ce at the Fermi level, which can make an insulator a metal. A partly filled 4f shell has several states in r²SCAN, and a calculation can end in one that is up to 0.1 eV per atom above the lowest.", "r²SCAN can give a metal moments that are too large, or that the real one lacks, and can choose the wrong order.", "The moment on Ce is the spin alone, without the orbital moment, which opposes the spin and is usually larger."], "values": {"formation_energy_eV_per_atom": -0.656, "energy_above_hull_meV_per_atom": 2, "cohesive_energy_eV_per_atom": 3.86, "band_gap_eV": 0.0, "states_at_fermi_level_per_eV_per_atom": 0.36, "unenhanced_sommerfeld_coefficient_mJ_per_K2_per_mol_of_atoms": 0.84, "density_g_per_cm3": 9.23, "volume_Å3_per_atom": 23.81, "magnetic_order": "antiferromagnetic", "kind_of_order_is_decided_in_this_method": true, "net_moment_μB_per_formula_unit": 0.0, "formation_energy_with_spin_orbit_eV_per_atom": -0.649, "band_gap_with_spin_orbit_eV": 0.0, "states_at_fermi_level_with_spin_orbit_per_eV_per_atom": 0.36, "dimensions_of_bonding": 3, "is_polar": false, "nearest_neighbours_Å": {"Pt–In": 2.66, "In–In": 2.99, "Ce–In": 3.19}, "neighbours": {"Ce": "13 In at 3.19 to 3.81 Å and 2 Pt at 3.48 Å", "Pt": "7 In (1 at 2.66, 2 at 2.70 and 4 at 2.81 Å) and 2 Ce at 3.48 Å", "In1": "8 In (2 at 3.13, 4 at 3.15 and 2 at 3.70 Å) and 4 Ce at 3.58 Å [distorted cuboctahedron]", "In2": "1 Pt at 2.66 Å, 8 In (4 at 3.15 and 4 at 3.36 Å) and 3 Ce (1 at 3.19 and 2 at 3.81 Å)", "In3": "3 Pt (1 at 2.70 and 2 at 2.81 Å), 6 In at 2.99 to 3.36 Å and 3 Ce (2 at 3.34 and 1 at 3.64 Å)"}, "lowest_mixture_of_other_formulas": [{"formula": "Ce2PtIn8", "space_group": "P4/mmm", "share_of_atoms": 0.611, "formation_energy_eV_per_atom": -0.587, "structure_is_from": "the Materials Project"}, {"formula": "CePt2In4", "space_group": "Pnma", "share_of_atoms": 0.389, "formation_energy_eV_per_atom": -0.768, "structure_is_by_analogy": true}], "energy_above_that_mixture_meV_per_atom": 2}, "structure": {"cell": {"a": 4.557, "b": 16.957, "c": 7.397}, "sites": [["Ce", "4c", 0, 0.3794, 0.25], ["Pt", "4c", 0, 0.7243, 0.25], ["In", "4a", 0, 0, 0], ["In", "4c", 0, 0.5674, 0.25], ["In", "8f", 0, 0.1834, 0.0479]], "relaxed_in": "r²SCAN", "before_relaxation": {"source": "a calculated one from the Open Quantum Materials Database", "space_group": "Cmcm", "cell": {"a": 4.568, "b": 16.948, "c": 7.439}, "sites": [["Ce", "4c", 0, 0.3775, 0.25], ["Pt", "4c", 0, 0.7249, 0.25], ["In", "4a", 0, 0, 0], ["In", "4c", 0, 0.5664, 0.25], ["In", "8f", 0, 0.1828, 0.0488]]}}, "notes_on_the_results": {"notes": ["The relaxed crystal is itself among the listed phases, one built by analogy."]}, "run_times": {"relaxation_and_ground_state": ["r²SCAN single point, 2 runs (12 atoms): 48 s (45 k-points, spin-polarised) and 64 s (162 k-points, light settings) on 4 vCPUs (AMD EPYC).", "r²SCAN single point, 11 runs (spin-polarised): from 42 s (12 atoms, 162 k-points, light settings) to 8.2 min (24 atoms, 96 k-points, light settings) on 16 vCPUs (AMD EPYC), summing to 24 min.", "r²SCAN single point, 2 runs (24 atoms, 180 k-points, spin-polarised): 40 to 43 min each on 32 vCPUs (AMD EPYC).", "r²SCAN relaxation, 2 runs (12 atoms, spin-polarised): 3.1 min (160 k-points, 7 steps) and 4.1 min (360 k-points, 6 steps) on 16 vCPUs (AMD EPYC).", "r²SCAN relaxation (24 atoms, 84 k-points, spin-polarised, 5 steps): 30 min on 32 vCPUs (AMD EPYC).", "r²SCAN relaxation, with its SCF unconverged (24 atoms, 84 k-points, spin-polarised): 6.8 min on 16 vCPUs (AMD EPYC).", "r²SCAN single point, with its SCF unconverged (24 atoms, 180 k-points, spin-polarised): 18 min on 16 vCPUs (AMD EPYC).", "r²SCAN single point with band energies, with its SCF unconverged, 2 runs (24 atoms, 180 k-points, bands at 250 k-points, spin-polarised): 18 to 28 min each on 16 vCPUs (AMD EPYC).", "r²SCAN single point with band energies (24 atoms, 180 k-points, bands at 250 k-points, spin-polarised): 48 min on 32 vCPUs (AMD EPYC).", "r²SCAN single point with density of states (24 atoms, 48 k-points, 384-point k-mesh for the density of states, spin-polarised): 9.8 min on 16 vCPUs (AMD EPYC).", "r²SCAN+SOC single point with density of states, with its SCF unconverged (24 atoms, 48 k-points, 384-point k-mesh for the density of states): 72 min on 16 vCPUs (AMD EPYC).", "r²SCAN+SOC single point with density of states (24 atoms, 48 k-points, 384-point k-mesh for the density of states): 1.8 h on 32 vCPUs (AMD EPYC).", "Together these used 192 vCPU-hours."]}}